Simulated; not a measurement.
{"material": "amorphous SiO₂/largely crystalline HfO₂ with an oxide layer of Nb, at 3.6×10¹⁴ cations/cm²", "family": "thinner and thicker dipole layers between amorphous silica and largely crystalline hafnia", "design": {"dopant": "Nb", "codopant": null, "share": 50, "cations": 4}, "added_cations_1e14_per_cm2": {"Nb": 3.63}, "method": "Learned potentials made this structure. NEP89 quenched the two films, and PET-MAD relaxed them, and then, with every mass set to 25 u, melted the middle of the stack at 5000 K, held it at 3200 K for 4.5 ps, cooled it to 1400 K in 9 ps and then to 100 K, and relaxed it. r²SCAN at 500 eV (PAW, Γ point, dipole correction) then relaxed it for up to 12 steps, towards 0.12 eV/Å. Atoms tagged 0 stayed where the potentials put them, and those tagged 2 moved as one body. The undoped stacks' and crystalline oxides' values were calculated beforehand in the DFT code, with the same PAW files. A threshold shift is the vacuum step of a blank, which is the same stack with a layer of HfO₂, less this stack's. The blank's layer has as many cations as this one. What HSE06 adds to the blank is taken from a blank with eight. No cell was tested for whether bonds still join the silica to the hafnia.", "check_against_measurements": "At this dose the method failed its check. With La, Al and Y, mean shifts from the blank were 0.165 V off, where predicting no shift gives 0.166, though the three came out in the measured order. From the stack with no layer, which wasn't the check's zero, they were 0.05 V off. The measured values were interpolated or scaled from other doses, and the other elements and quantities are unchecked at this one. No measured shift was compared for Nb.", "limits": "There is no silicon channel, gate metal or fixed charge, and the layer was put at the interface by hand. The potentials have no explicit long-range electrostatics. PET-MAD's energies favour large dipoles more than r²SCAN's do, so it probably exaggerates differences between layers. The slab's free faces can set its gap. The melt's height is fixed by an assumed volume for each oxide, which the added thickness mostly repeats.", "note": "This is one small glass. Its step scatters from glass to glass by 0.6 to 1.2 V, depending on the layer, so only the mean of many is a prediction. A state's shares are as the DFT code divides it among the atoms, and another division would give other shares.", "zero_of_the_shifts": "The blank only adds HfO₂ to HfO₂, which should shift nothing, yet its vacuum step lies 0.21 ± 0.05 V from that of the stack with no layer, for an unknown cause. So the zero of these shifts is unsure by about that much, and those from the blank were mostly more negative than the measured ones.", "threshold_shift_of_all_cells_V": {"mean": -0.245, "standard_error": 0.067, "cells": 128, "mean_from_the_stack_with_no_layer": -0.032}, "r2SCAN": {"vacuum_step_hafnia_less_silica_eV": -2.227, "slab_gap_eV": 3.133, "highest_filled_state_shares": {"Si": 0.02, "O": 0.94, "Hf": 0.02, "Nb": 0.02}, "lowest_empty_state_shares": {"Si": 0.0, "O": 0.33, "Hf": 0.08, "Nb": 0.59}, "threshold_shift_V": 0.626, "largest_force_left_eV_per_angstrom": 0.077, "dopants": {"Nb": {"effective_coordination_number": 4.33, "oxygen_bond_angstrom": 1.897, "share_of_its_oxygens_on_Si": 0.29, "share_of_its_oxygens_on_Hf": 0.71}}, "Si_O_Si_bridges": 44, "oxygens_on_one_Si": 9, "O_O_bonds": 0}, "structure_from_the_learned_potentials": {"cell_angstrom": [10.5, 10.5, 28.0], "elements": "Si Si O O Si O O Si O Si Si Si O O O O Si Si O O O O Si O O O O O Si O Si O O O O O Si O Si O Si O O O O O O O O O Si O Si Si Si Si O Si O O O O O Si Si O O O O O O Si O O O O O O Hf O O O O O Hf O O Hf O Hf O O Hf O O O Hf Hf O Hf Hf O O Hf O O O O Hf Hf O Hf Hf Hf O O O O Hf O O O O O O O Hf O Hf Hf O O Hf O O O O Hf Hf Hf O Hf O O Nb O O O Nb Nb O O O O O O Nb O", "tags": "10011110111001011101001010100101101010011100011111101000111000010011101011221221211222222111112112122221121222212121111222111111212221212121112211111111111111", "positions_angstrom": [[8.347, 3.193, 14.49], [10.06, 7.42, 6.296], [2.42, 7.739, 7.434], [3.486, 7.964, 9.72], [8.987, 0.701, 11.667], [0.854, 3.397, 9.54], [3.31, 3.708, 12.394], [6.4, 3.985, 6.842], [5.085, 0.039, 10.5], [3.69, 0.032, 11.406], [6.417, 3.542, 12.118], [7.18, 6.887, 5.989], [9.618, 8.591, 7.347], [3.549, 0.914, 12.729], [2.889, 2.609, 8.358], [0.525, 9.307, 9.435], [10.295, 3.454, 10.729], [7.622, 4.56, 9.669], [6.654, 5.325, 5.899], [0.479, 4.169, 12.02], [2.307, 5.9, 5.638], [6.117, 7.909, 5.259], [4.086, 4.848, 11.535], [0.992, 3.598, 6.832], [4.178, 4.403, 9.974], [8.722, 7.001, 5.43], [4.426, 7.681, 14.251], [6.251, 1.048, 8.406], [8.091, 9.01, 7.712], [5.418, 2.423, 12.63], [3.432, 8.661, 8.284], [2.318, 0.418, 10.571], [1.326, 7.886, 11.423], [0.709, 1.144, 8.28], [9.162, 4.357, 10.069], [4.889, 4.062, 7.412], [7.955, 6.99, 11.505], [2.571, 5.163, 8.113], [4.986, 8.916, 5.884], [9.297, 7.581, 10.757], [1.531, 0.047, 9.184], [9.946, 9.905, 11.627], [0.806, 8.001, 5.392], [0.138, 6.085, 7.056], [6.625, 2.439, 6.261], [6.8, 3.448, 10.531], [7.583, 0.741, 10.869], [6.861, 8.107, 12.008], [9.84, 1.974, 11.174], [7.308, 6.031, 10.321], [2.935, 7.758, 11.226], [2.778, 10.134, 8.277], [0.01, 8.631, 10.822], [1.266, 2.675, 8.167], [3.678, 4.028, 8.478], [6.469, 0.862, 6.781], [3.387, 6.297, 11.707], [3.86, 2.388, 13.375], [7.778, 3.455, 12.992], [7.447, 4.266, 8.041], [7.717, 10.283, 6.725], [4.834, 8.659, 7.49], [3.55, 8.438, 5.197], [6.554, 0.168, 9.756], [1.484, 5.181, 6.887], [7.299, 7.582, 7.475], [5.585, 6.506, 17.969], [7.493, 9.429, 9.176], [6.315, 10.198, 14.905], [5.354, 0.035, 5.856], [10.347, 0.265, 15.594], [2.321, 7.546, 5.819], [7.92, 4.524, 15.356], [6.852, 2.816, 17.314], [3.564, 4.478, 22.752], [6.009, 7.973, 22.799], [0.06, 7.701, 15.858], [6.329, 6.221, 20.987], [7.446, 0.973, 21.267], [7.912, 8.091, 19.068], [3.608, 6.218, 20.791], [8.513, 8.701, 14.305], [2.857, 6.672, 16.806], [8.863, 9.72, 20.79], [7.446, 4.472, 21.273], [8.817, 7.973, 22.748], [3.563, 0.974, 22.742], [2.197, 7.97, 21.269], [6.004, 0.968, 22.792], [6.461, 4.794, 17.054], [5.104, 5.019, 15.527], [4.589, 2.191, 14.923], [8.898, 9.958, 18.701], [4.644, 4.221, 18.023], [8.81, 0.975, 22.744], [9.952, 2.937, 14.376], [6.269, 8.465, 13.879], [10.111, 6.221, 22.376], [8.045, 9.714, 16.882], [2.198, 4.472, 21.273], [4.862, 9.719, 22.371], [6.328, 2.723, 20.985], [1.083, 9.722, 20.989], [6.806, 8.023, 17.314], [0.251, 9.419, 18.146], [6.008, 4.468, 22.803], [0.0, 5.366, 14.711], [8.856, 2.726, 20.791], [4.86, 6.219, 22.379], [2.194, 0.973, 21.272], [3.607, 2.729, 20.793], [9.242, 5.83, 18.741], [7.449, 7.97, 21.273], [3.301, 2.75, 18.491], [1.078, 6.22, 20.982], [7.577, 0.918, 19.22], [4.55, 1.214, 17.754], [7.736, 1.852, 15.259], [8.449, 2.723, 18.646], [8.815, 4.478, 22.749], [3.61, 9.718, 20.787], [1.077, 2.721, 20.982], [2.322, 0.903, 19.125], [2.415, 9.674, 16.963], [9.887, 4.071, 18.318], [7.497, 4.574, 19.124], [1.041, 0.791, 17.188], [8.196, 6.275, 17.105], [10.11, 9.72, 22.378], [8.911, 6.473, 14.874], [0.759, 7.969, 22.799], [0.753, 0.973, 22.8], [4.859, 2.721, 22.378], [0.452, 6.778, 18.403], [0.758, 4.469, 22.799], [2.425, 4.541, 19.182], [3.566, 7.972, 22.741], [3.684, 9.85, 18.567], [10.108, 2.722, 22.376], [3.694, 6.034, 18.664], [5.572, 4.962, 12.218], [5.8, 1.342, 16.104], [6.333, 9.72, 20.979], [8.856, 6.223, 20.791], [8.65, 10.436, 14.949], [2.804, 7.972, 19.054], [6.801, 7.282, 15.388], [9.85, 1.296, 18.158], [1.194, 7.972, 17.222], [1.004, 3.964, 13.813], [3.621, 9.004, 12.007], [2.46, 5.375, 14.241], [8.418, 6.32, 12.941], [2.24, 2.617, 14.166], [8.642, 0.723, 13.239], [1.992, 2.488, 17.074], [3.766, 6.201, 15.141], [5.312, 9.196, 17.731]]}, "structure_after_r2SCAN": {"cell_angstrom": [10.5, 10.5, 28.0], "elements": "Si Si O O Si O O Si O Si Si Si O O O O Si Si O O O O Si O O O O O Si O Si O O O O O Si O Si O Si O O O O O O O O O Si O Si Si Si Si O Si O O O O O Si Si O O O O O O Si O O O O O O Hf O O O O O Hf O O Hf O Hf O O Hf O O O Hf Hf O Hf Hf O O Hf O O O O Hf Hf O Hf Hf Hf O O O O Hf O O O O O O O Hf O Hf Hf O O Hf O O O O Hf Hf Hf O Hf O O Nb O O O Nb Nb O O O O O O Nb O", "tags": "10011110111001011101001010100101101010011100011111101000111000010011101011221221211222222111112112122221121222212121111222111111212221212121112211111111111111", "positions_angstrom": [[8.309, 3.321, 14.482], [10.06, 7.42, 6.296], [2.42, 7.739, 7.434], [3.471, 7.954, 9.711], [8.976, 0.74, 11.556], [0.844, 3.464, 9.496], [3.312, 3.729, 12.387], [6.4, 3.985, 6.842], [5.049, 0.04, 10.476], [3.657, 0.064, 11.379], [6.406, 3.603, 12.114], [7.18, 6.887, 5.989], [9.618, 8.591, 7.347], [3.561, 0.944, 12.705], [2.889, 2.609, 8.358], [0.524, 9.316, 9.414], [10.272, 3.475, 10.669], [7.597, 4.585, 9.654], [6.654, 5.325, 5.899], [0.443, 4.104, 12.008], [2.307, 5.9, 5.638], [6.117, 7.909, 5.259], [4.066, 4.871, 11.518], [0.992, 3.598, 6.832], [4.171, 4.406, 9.97], [8.722, 7.001, 5.43], [4.377, 7.785, 14.067], [6.251, 1.048, 8.406], [8.091, 9.01, 7.712], [5.43, 2.484, 12.67], [3.432, 8.661, 8.284], [2.284, 0.462, 10.561], [1.274, 7.889, 11.408], [0.709, 1.144, 8.28], [9.134, 4.42, 10.088], [4.889, 4.062, 7.412], [7.881, 7.071, 11.373], [2.571, 5.163, 8.113], [4.986, 8.916, 5.884], [9.261, 7.59, 10.644], [1.528, 0.054, 9.172], [9.868, 9.898, 11.583], [0.806, 8.001, 5.392], [0.138, 6.085, 7.056], [6.625, 2.439, 6.261], [6.788, 3.476, 10.53], [7.531, 0.755, 10.852], [6.809, 8.235, 11.802], [9.836, 1.956, 10.965], [7.236, 6.071, 10.232], [2.886, 7.77, 11.203], [2.778, 10.134, 8.277], [-0.03, 8.634, 10.776], [1.266, 2.675, 8.167], [3.678, 4.028, 8.478], [6.469, 0.862, 6.781], [3.338, 6.307, 11.69], [3.851, 2.412, 13.375], [7.782, 3.567, 12.97], [7.447, 4.266, 8.041], [7.717, 10.283, 6.725], [4.834, 8.659, 7.49], [3.55, 8.438, 5.197], [6.523, 0.152, 9.742], [1.484, 5.181, 6.887], [7.299, 7.582, 7.475], [5.477, 6.864, 17.774], [7.484, 9.428, 9.171], [6.304, 10.328, 14.658], [5.354, 0.035, 5.856], [10.326, 0.397, 15.422], [2.321, 7.546, 5.819], [7.871, 4.683, 15.304], [6.739, 3.062, 17.17], [3.481, 4.792, 22.538], [5.926, 8.286, 22.586], [0.036, 7.919, 15.683], [6.246, 6.534, 20.774], [7.362, 1.286, 21.054], [7.776, 8.419, 18.862], [3.525, 6.531, 20.578], [8.46, 8.838, 14.141], [2.788, 6.941, 16.614], [8.779, 10.034, 20.577], [7.363, 4.785, 21.06], [8.733, 8.286, 22.534], [3.48, 1.287, 22.529], [2.114, 8.283, 21.055], [5.921, 1.281, 22.579], [6.379, 5.038, 16.9], [5.034, 5.182, 15.369], [4.549, 2.171, 14.937], [8.836, 10.247, 18.496], [4.563, 4.548, 17.886], [8.727, 1.288, 22.53], [9.921, 3.06, 14.47], [6.219, 8.606, 13.675], [10.027, 6.534, 22.163], [7.961, 10.0, 16.7], [2.114, 4.785, 21.06], [4.779, 10.032, 22.157], [6.244, 3.036, 20.771], [0.999, 10.034, 20.776], [6.7, 8.318, 17.073], [0.19, 9.723, 17.953], [5.925, 4.781, 22.589], [-0.079, 5.524, 14.534], [8.773, 3.039, 20.577], [4.776, 6.532, 22.165], [2.111, 1.286, 21.058], [3.524, 3.042, 20.579], [9.188, 6.136, 18.533], [7.366, 8.284, 21.059], [3.213, 3.072, 18.305], [0.995, 6.533, 20.768], [7.515, 1.211, 19.012], [4.503, 1.544, 17.76], [7.694, 1.956, 15.212], [8.387, 3.011, 18.422], [8.731, 4.792, 22.535], [3.527, 10.032, 20.573], [0.994, 3.034, 20.768], [2.216, 1.195, 18.911], [2.369, 9.993, 16.765], [9.82, 4.381, 18.127], [7.424, 4.878, 18.913], [0.975, 1.096, 16.965], [8.155, 6.596, 16.914], [10.026, 10.033, 22.164], [8.869, 6.634, 14.736], [0.676, 8.282, 22.585], [0.67, 1.286, 22.587], [4.776, 3.034, 22.164], [0.392, 7.109, 18.245], [0.674, 4.782, 22.586], [2.324, 4.861, 18.983], [3.483, 8.285, 22.528], [3.628, 10.198, 18.34], [10.025, 3.035, 22.162], [3.605, 6.346, 18.47], [5.552, 5.017, 12.19], [5.796, 1.343, 16.103], [6.25, 10.033, 20.766], [8.773, 6.536, 20.577], [8.628, 10.581, 14.775], [2.759, 8.299, 18.84], [6.695, 7.462, 15.23], [9.772, 1.59, 17.923], [1.148, 8.272, 17.035], [0.969, 4.016, 13.796], [3.556, 9.036, 11.966], [2.385, 5.438, 14.157], [8.285, 6.444, 12.837], [2.197, 2.643, 14.125], [8.7, 0.944, 13.125], [1.918, 2.808, 16.878], [3.694, 6.352, 14.98], [5.264, 9.705, 17.271]]}, "run_times": ["melt and quench of 2 cells with the learned potential PET-MAD, 64 runs (158 atoms): 1,985 to 5,702 s each on 4 vCPUs (AMD EPYC, Intel Xeon).", "r²SCAN relaxation, 128 runs (158 atoms): 85 to 743 s each on 16 vCPUs (AMD EPYC, Intel Xeon).", "HSE06 single point, 4 runs (158 atoms): 402 to 542 s each on 16 vCPUs (AMD EPYC)."]}